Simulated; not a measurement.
{"formula": "Sr2YbRuO6", "space_group": "P2_1/c", "property": "magnetic ordering temperature, exchange couplings and magnons", "method": {"name": "r²SCAN linear response, with a classical Monte Carlo", "program": "The DFT code and UppASD 6.0.2", "known_error": "On insulators it came within a fifth of the measured ordering temperature for 10 of 16 in our first test, but within a quarter for only 3 of 11 in a second, where it gave 0.5 to 5 times the measured one."}, "notes": ["These values belong to the calculated collinear order, which may well not be the real one, and another order would have others.", "The spins are turned slightly, with all the electrons free to relax, and the energy is mapped on E = −Σ J e·e over pairs of unit vectors, so a positive J favours parallel spins.", "The response is on a k-mesh of 60 points, with 412 empty bands and a smearing of 0.05 eV.", "The Curie–Weiss temperature is much rougher than an ordering temperature, and can have the wrong sign where couplings compete.", "An element's sites are numbered as they come in the structure.", "The remaining notes are on the crystal's structure and ground state.", "r²SCAN binds trivalent Yb too weakly, by about 0.6 eV for each Yb atom beyond its usual error, and divalent YbCl₂ by 0.4, in our tests against measurement. It also puts Yb's filled 4f levels too high, which narrows the gap of a compound of divalent Yb or closes it.", "Beside the open 4f shell of trivalent Ce, Eu or Yb, the gap in r²SCAN usually opens at the 4f levels, and was 4 to 8 times too narrow in our tests on five oxides.", "With spin–orbit coupling a gap in r²SCAN is usually too narrow, so it needn't be nearer the real one than the gap without.", "The magnetic orders were compared without spin–orbit coupling, which is strong on Ru, and can change which is lowest.", "r²SCAN can choose the wrong magnetic order, or give one to a crystal that really has none."], "caution": "Some of these results are doubtful; see the notes after them.", "values": {"neel_temperature_K": null}, "structure": {"cell": {"a": 5.742, "b": 5.745, "c": 9.918, "beta": 125.07}, "sites": [["Sr", "4e", 0.2569, 0.029, 0.7509], ["Yb", "2a", 0, 0, 0], ["Ru", "2d", 0.5, 0, 0.5], ["O", "4e", 0.1976, 0.0143, 0.2645], ["O", "4e", 0.2673, 0.7052, 0.0342], ["O", "4e", 0.3343, 0.2307, 0.0365]], "relaxed_in": "r²SCAN", "starting_structure": "a calculated one from the Materials Project"}, "measured": ["The measured magnetic order of its Yb atoms is antiferromagnetic, in an A-type pattern, at 2 K, by neutron diffraction, on a powder (Sharma et al., arXiv:2002.10985, 2020).", "The measured Néel temperature of its Ru atoms is about 44 K, from magnetisation and heat capacity, on a polycrystal (Singh and Tomy, arXiv:0710.4043, 2007).", "A real order can be non-collinear, or repeat over a longer distance than any of the few arrangements that are calculated."], "ground_state": {"method": "r²SCAN", "program": "dft", "energy_above_hull_meV_per_atom": 0, "magnetic_order": "antiferromagnetic"}, "notes_on_the_results": {"notes": ["Because of the f moments of Yb, none of the figures below is given as a value.", "In this calculation it is an insulator. Its spins are Yb 0.98 and Ru 2.86 μB, with what they induce around them. The moments on O1 (0.11 μB) and O3 (0.11 μB) count as induced, and not as spins. Spin–orbit coupling is left out, and the functional describes the f moments of Yb badly, so what follows may be far from the truth.", "The chief couplings in meV, each with the first atom's number of such neighbours and how their spins lie: Yb–Ru −3.47 (2 at 4.06 Å, opposed), +2.01 (2 at 4.06 Å, parallel), −1.52 (2 at 4.06 Å, half opposed); Ru–Ru −5.63 to −3.15 (12 at 5.74 Å, 67% opposed), −0.23 (2 at 8.12 Å, parallel), −0.11 (2 at 8.12 Å, parallel), −0.01 (2 at 8.12 Å, opposed).", "All of one atom's couplings add up to: Yb +11.0, Ru +28.3 meV. In such a sum each counts as positive where it favours this order. The model fades them out between 7 and 14 Å, and each sum is of the faded ones, though the chief couplings are given whole. Pairs that the crystal's symmetry relates have different couplings in this order, which no Heisenberg model on a rigid lattice would give. The couplings are therefore averaged, and then add up to: Yb +11.0, Ru +26.5 meV. In the model, parallel spins lie 26 meV per spin above this order, with the structure held.", "Cooled in UppASD, the model ends in a spiral or canted state, 0.50 meV per spin below this order. That gain is 5.1% of the cooled state's energy. In that state the Ru–Ru pairs at 5.74 Å that are parallel in this order have a mean cosine of 0.00, and the Ru–Ru pairs at 5.74 Å that are opposed in this order have a mean cosine of −0.50. That is for the averaged couplings. With those that were calculated, a small turn lowers this order's energy.", "In a classical Monte Carlo (UppASD) the cooled state orders at 41 K, against 85 K in mean field. That state isn't the collinear order that was calculated. Couplings from small turns may not hold so far from the calculated order, so they suggest only that turning some spins would lower it. The Curie–Weiss temperature is −208 K.", "In our tests this response put near neighbours' couplings up to about 4 meV too far in favour of the order that it started from. With couplings as weak as these, that can decide whether the order is stable, and raise its temperature and its magnons' energies and speeds.", "With the same couplings, quantum spins that all had one S would have mean-field and Curie–Weiss temperatures (S + 1)/S times as large as these classical ones. But the model's moments differ in size, and if the real spins do too, no such factor holds.", "The remaining notes are on the crystal's structure and ground state.", "The ground state's band edges weren't searched for again with spin–orbit coupling, so its gap with that may be too wide."]}, "run_times": {"this_property": ["r²SCAN single point (40 atoms, 32 k-points, spin-polarised, light settings): 74 s on 16 vCPUs (AMD EPYC).", "r²SCAN single point with exchange couplings (40 atoms, 60 k-points, spin-polarised): 30 min on 32 vCPUs (AMD EPYC).", "UppASD, classical Heisenberg Monte Carlo temperature scan with the model's ground state (8 spins and 680 couplings per cell, supercells of some thousands of spins): 47 s on 16 vCPUs (Intel Xeon).", "Together these used 17 vCPU-hours."]}}